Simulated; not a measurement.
{"formula": "BiTaO4", "space_group": "Pnc2", "property": "surface energy and band edges", "of": {"face": "(1 0 1)", "terminations": ["O, with BiO at 0.39 Å beneath it as cut", "O, with Ta at 0.60 Å beneath it as cut"]}, "method": {"name": "r²SCAN on a slab", "program": "dft"}, "notes": ["The cut breaks 7.2 Bi–O (2.23 to 2.45 Å) and 7.2 Ta–O (1.90 to 2.30 Å) bonds per nm², for the two new faces together.", "The slab's two sides differ, so its energy and stress are their means, and any pair of numbers is in the order of the terminations.", "The slab is bare and stoichiometric. A learned potential (PET-OMat) chose its cut.", "The values leave out spin–orbit coupling.", "The remaining notes are on the crystal's structure and ground state.", "With spin–orbit coupling a gap in r²SCAN is usually too narrow, so it needn't be nearer the real one than the gap without."], "caution": "Some of these results are doubtful; see the notes after them.", "values": {"mean_surface_energy_J_per_m2": null, "ionisation_energy_eV": null, "electron_affinity_eV": null}, "structure": {"cell": {"a": 5.431, "b": 5.301, "c": 5.718}, "sites": [["Bi", "2a", 0, 0, 0], ["Ta", "2b", 0.5, 0, 0.3983], ["O", "4c", 0.2023, 0.1644, 0.3031], ["O", "4c", 0.3573, 0.742, 0.1037]], "relaxed_in": "r²SCAN", "starting_structure": "a calculated one from the Alexandria database", "slab": {"atoms": 60, "thickness_A": 19.7, "surface_cell": {"a": 5.3, "b": 7.89, "gamma": 90.0}}}, "ground_state": {"method": "r²SCAN", "program": "dft", "energy_above_hull_meV_per_atom": 61, "magnetic_order": "none"}, "notes_on_the_results": {"notes": ["As cut, the slab has an electric field inside, from a polar cut or from charge that passes between its sides, and it wasn't relaxed. Another termination of this face needn't have one. Such a field tilts a slab's levels, and makes its energy depend on its thickness. So its figures are unreliable, and none is given as a value.", "The remaining notes are on the crystal's structure and ground state.", "The crystal lies 61 meV per atom above another structure of this formula, a measured one (COD 1532721) in space group Pnna.", "Without spin–orbit coupling, a wide gap in r²SCAN of an oxide of Bi is typically within about 10% of the measured edge of absorption."], "on_the_method": {"known_error": "None applies, since it gives no value."}}, "run_times": {"this_property": ["The learned potential PET-OMat, first guess at the structure, which DFT may not use (12 atoms): 8 s on 4 vCPUs (AMD EPYC).", "The learned potential PET-OMat, screening and relaxations of candidate slabs, 4 runs (at most 128 atoms): from 53 s (1 face) to 10 min (13 faces) on 16 vCPUs, summing to 15 min.", "r²SCAN single point, 7 runs: from 15 s (36 atoms, 16 k-points, cell with vacuum) to 2.7 min (60 atoms, 77 k-points, cell with vacuum) on 16 vCPUs (AMD EPYC), summing to 5.3 min.", "r²SCAN single point, 8 runs: from 9 s (12 atoms, 80 k-points) to 26 s (24 atoms, 16 k-points, cell with vacuum) on 4 vCPUs (AMD EPYC), summing to 1.9 min.", "r²SCAN relaxation in a fixed cell, 4 runs (cell with vacuum): from 15 s (24 atoms, 9 k-points, 8 steps) to 28 s (36 atoms, 12 k-points, 9 steps) on 16 vCPUs (AMD EPYC), summing to 88 s.", "r²SCAN single point with band energies, 2 runs (36 atoms, 16 k-points, bands at 38 k-points, cell with vacuum): 44 to 46 s each on 16 vCPUs (AMD EPYC).", "r²SCAN single point with band energies, 2 runs (12 atoms, bands at 1 k-point): 8 s (36 k-points) and 8 s (54 k-points) on 4 vCPUs (AMD EPYC).", "HSE06 single point with band energies (12 atoms, 36 k-points, bands at 6 k-points): 19 s on 16 vCPUs (AMD EPYC).", "HSE06 single point, 2 runs (24 atoms, 9 k-points, cell with vacuum): 24 to 25 s each on 16 vCPUs (AMD EPYC).", "Together these used 6.6 vCPU-hours.", "These runs were for 5 cuts of its faces together."]}}